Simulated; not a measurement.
{"material": "amorphous Ti₀.₈Lu₀.₂O₁.₉ on GaN", "family": "amorphous insulators on GaN and silicon carbide", "design": {"channel": "GaN", "host": "Ti", "guest": "Lu", "share": 0.2, "nitrogen": 0}, "what": "one periodic stack of amorphous Ti₀.₈Lu₀.₂O₁.₉ and GaN(0001), with two interfaces", "formula": "Ga120Lu8Ti32H18N120O85", "method": "Quenched from the melt with the learned potential PET-MAD, and partly relaxed in r²SCAN with the channel's inner planes held. The barriers use this stack's line-up, HSE06 edges for the channel, and dielectric-dependent PBE0 edges for the vibrating glass. The channel is two mirrored halves, whose backs are capped with hydrogen and face each other across a gap.", "check_against_measurements": {"summary": "Barriers for holes were compared with 18 photoemission values from three groups, mostly of simple oxides on GaN. A change of insulator within one group's values was 0.63 eV off, against 1.03 eV for predicting no change, but among the metal oxides alone it was hardly better than predicting no change. Barriers for electrons failed the same check (1.6 eV off, no better than no change), and oxynitrides, the interface's own dipole and the other properties are unchecked.", "properties": {"barrier for holes": {"bar": "missed, with an error in a change of 0.63 eV, where 0.5 was allowed and predicting no change gives 1.03", "least_change_taken_as_resolved": "0.65 eV"}}, "failed": {"barrier for electrons": "an error in a change of 1.63 eV, against a bar of 0.50 and 1.60 for predicting no change"}}, "known_limit": "Against 12 measured cases on GaN and SiC, ten of this method's conduction edges were within about 0.8 eV, as often high as low. MgO's was about 3 eV too low, and that of an oxide of Al and Ti 1.5 eV too high. So a change in the barrier for electrons between insulators was no better than predicting none.", "caveats": ["By our own rule, a cell is partly crystallised if its cations' strongest Bragg peak is over half a perfect crystal's. Glassy ones have 0.15 to 0.4 of it, and some lie between.", "The hybrid's gaps of these glasses can miss those of real films by about 2 eV either way. Silica's is 9.9 eV against a measured 8.9 (Afanas'ev and Stesmans, 2000), and MgO's barriers on GaN are 2.3 eV for holes and 0.1 for electrons, against a measured 1.2 and 2.8 (Supardan and colleagues, 2019)."], "against_photoemission": "This very pair wasn't compared. In the check's TiO₂ on GaN, the insulator's conduction edge over the channel's valence edge is 0.53 eV above one group's measured value, and the barrier for holes is 0.34 eV above one group's measured value. This design may miss by another amount.", "quench_ps": 13.8, "partly_crystallised": false, "strongest_bragg_peak_of_the_cations": 0.229, "barriers_ev": {"electrons": 0.76, "holes": 0.687}, "r2scan_gap_at_one_k_point_ev": 2.426, "largest_force_left_ev_angstrom": 0.058, "structure_from_learned_potential": {"lattice_angstrom": [[9.567, 5.524, 0.0], [-9.567, 5.524, 0.0], [0.0, 0.0, 46.591]], "sites_fractional": [["Ga", 0.9997, 0.5, 0.6003], ["Ga", 0.1708, 0.8324, 0.6029], ["Ga", 0.9998, 0.0011, 0.6026], ["Ga", 0.1664, 0.332, 0.6037], ["Ga", 0.3338, 0.6631, 0.6004], ["Ga", 0.3343, 0.1655, 0.6], ["Ga", 0.5001, 0.4989, 0.6003], ["Ga", 0.6671, 0.835, 0.6035], ["Ga", 0.5014, 0.9986, 0.6034], ["Ga", 0.6661, 0.3359, 0.6019], ["Ga", 0.8363, 0.6722, 0.6015], ["Ga", 0.8341, 0.166, 0.6025], ["N", 0.1672, 0.6651, 0.5878], ["N", 0.336, 0.9984, 0.5884], ["N", 0.1669, 0.1672, 0.5888], ["N", 0.3314, 0.4956, 0.5878], ["N", 0.5004, 0.8319, 0.5884], ["N", 0.5016, 0.3339, 0.5872], ["N", 0.6671, 0.6685, 0.589], ["N", 0.8331, 0.9998, 0.588], ["N", 0.6676, 0.1692, 0.5895], ["N", 0.8318, 0.5024, 0.5879], ["N", 0.0055, 0.8365, 0.589], ["N", 0.0007, 0.332, 0.589], ["Ga", 0.1669, 0.6669, 0.5462], ["Ga", 0.334, 0.9992, 0.5466], ["Ga", 0.1663, 0.1669, 0.5467], ["Ga", 0.3324, 0.4988, 0.5462], ["Ga", 0.5007, 0.8336, 0.5466], ["Ga", 0.5007, 0.3335, 0.5458], ["Ga", 0.6669, 0.6676, 0.5466], ["Ga", 0.8331, 0.9998, 0.5466], ["Ga", 0.6667, 0.1669, 0.547], ["Ga", 0.8326, 0.5002, 0.5462], ["Ga", 0.0014, 0.8343, 0.5468], ["Ga", 0.0003, 0.3326, 0.5467], ["N", 0.0, 0.5, 0.5327], ["N", 0.1667, 0.8333, 0.5327], ["N", 0.0, 0.0, 0.5327], ["N", 0.1667, 0.3333, 0.5327], ["N", 0.3333, 0.6667, 0.5327], ["N", 0.3333, 0.1667, 0.5327], ["N", 0.5, 0.5, 0.5327], ["N", 0.6667, 0.8333, 0.5327], ["N", 0.5, 0.0, 0.5327], ["N", 0.6667, 0.3333, 0.5327], ["N", 0.8333, 0.6667, 0.5327], ["N", 0.8333, 0.1667, 0.5327], ["Ga", 0.0, 0.5, 0.4907], ["Ga", 0.1667, 0.8333, 0.4907], ["Ga", 0.0, 0.0, 0.4907], ["Ga", 0.1667, 0.3333, 0.4907], ["Ga", 0.3333, 0.6667, 0.4907], ["Ga", 0.3333, 0.1667, 0.4907], ["Ga", 0.5, 0.5, 0.4907], ["Ga", 0.6667, 0.8333, 0.4907], ["Ga", 0.5, 0.0, 0.4907], ["Ga", 0.6667, 0.3333, 0.4907], ["Ga", 0.8333, 0.6667, 0.4907], ["Ga", 0.8333, 0.1667, 0.4907], ["N", 0.1667, 0.6667, 0.477], ["N", 0.3333, 1.0, 0.477], ["N", 0.1667, 0.1667, 0.477], ["N", 0.3333, 0.5, 0.477], ["N", 0.5, 0.8333, 0.477], ["N", 0.5, 0.3333, 0.477], ["N", 0.6667, 0.6667, 0.477], ["N", 0.8333, 1.0, 0.477], ["N", 0.6667, 0.1667, 0.477], ["N", 0.8333, 0.5, 0.477], ["N", 0.0, 0.8333, 0.477], ["N", 1.0, 0.3333, 0.477], ["Ga", 0.1667, 0.6667, 0.435], ["Ga", 0.3333, 1.0, 0.435], ["Ga", 0.1667, 0.1667, 0.435], ["Ga", 0.3333, 0.5, 0.435], ["Ga", 0.5, 0.8333, 0.435], ["Ga", 0.5, 0.3333, 0.435], ["Ga", 0.6667, 0.6667, 0.435], ["Ga", 0.8333, 1.0, 0.435], ["Ga", 0.6667, 0.1667, 0.435], ["Ga", 0.8333, 0.5, 0.435], ["Ga", 0.0, 0.8333, 0.435], ["Ga", 1.0, 0.3333, 0.435], ["N", 0.0, 0.5, 0.4212], ["N", 0.1667, 0.8333, 0.4212], ["N", 0.0, 0.0, 0.4212], ["N", 0.1667, 0.3333, 0.4212], ["N", 0.3333, 0.6667, 0.4212], ["N", 0.3333, 0.1667, 0.4212], ["N", 0.5, 0.5, 0.4212], ["N", 0.6667, 0.8333, 0.4212], ["N", 0.5, 0.0, 0.4212], ["N", 0.6667, 0.3333, 0.4212], ["N", 0.8333, 0.6667, 0.4212], ["N", 0.8333, 0.1667, 0.4212], ["Ga", 0.0, 0.5, 0.3792], ["Ga", 0.1667, 0.8333, 0.3792], ["Ga", 0.0, 0.0, 0.3792], ["Ga", 0.1667, 0.3333, 0.3792], ["Ga", 0.3333, 0.6667, 0.3792], ["Ga", 0.3333, 0.1667, 0.3792], ["Ga", 0.5, 0.5, 0.3792], ["Ga", 0.6667, 0.8333, 0.3792], ["Ga", 0.5, 0.0, 0.3792], ["Ga", 0.6667, 0.3333, 0.3792], ["Ga", 0.8333, 0.6667, 0.3792], ["Ga", 0.8333, 0.1667, 0.3792], ["N", 0.1667, 0.6667, 0.3655], ["N", 0.3333, 1.0, 0.3655], ["N", 0.1667, 0.1667, 0.3655], ["N", 0.3333, 0.5, 0.3655], ["N", 0.5, 0.8333, 0.3655], ["N", 0.5, 0.3333, 0.3655], ["N", 0.6667, 0.6667, 0.3655], ["N", 0.8333, 1.0, 0.3655], ["N", 0.6667, 0.1667, 0.3655], ["N", 0.8333, 0.5, 0.3655], ["N", 0.0, 0.8333, 0.3655], ["N", 1.0, 0.3333, 0.3655], ["H", 0.3333, 1.0, 0.3436], ["H", 0.1667, 0.1667, 0.3436], ["H", 0.3333, 0.5, 0.3436], ["H", 0.5, 0.8333, 0.3436], ["H", 0.6667, 0.6667, 0.3436], ["H", 0.6667, 0.1667, 0.3436], ["H", 0.8333, 0.5, 0.3436], ["H", 0.0, 0.8333, 0.3436], ["H", 1.0, 0.3333, 0.3436], ["Ga", 0.9935, 0.4992, 0.9977], ["Ga", 0.16, 0.834, 0.0002], ["Ga", 0.9977, 0.0038, 0.0015], ["Ga", 0.1623, 0.3336, 0.0014], ["Ga", 0.3295, 0.6657, 0.9997], ["Ga", 0.3259, 0.1677, 0.0019], ["Ga", 0.495, 0.5019, 0.0002], ["Ga", 0.6626, 0.8364, 0.9999], ["Ga", 0.4921, 0.0022, 0.0018], ["Ga", 0.6591, 0.3336, 0.9993], ["Ga", 0.8248, 0.6664, 0.9977], ["Ga", 0.8255, 0.1674, 0.0006], ["N", 0.1612, 0.666, 0.0122], ["N", 0.3251, 0.0, 0.015], ["N", 0.1616, 0.1684, 0.0156], ["N", 0.3291, 0.5006, 0.0144], ["N", 0.4947, 0.8348, 0.0135], ["N", 0.4945, 0.3349, 0.0137], ["N", 0.6614, 0.6685, 0.0134], ["N", 0.8292, 0.0026, 0.014], ["N", 0.6586, 0.1685, 0.0145], ["N", 0.8283, 0.5013, 0.0123], ["N", 0.9918, 0.8314, 0.013], ["N", 0.995, 0.335, 0.0131], ["Ga", 0.1659, 0.6662, 0.055], ["Ga", 0.3322, 0.9998, 0.0563], ["Ga", 0.1661, 0.1669, 0.0566], ["Ga", 0.3333, 0.5002, 0.0559], ["Ga", 0.4995, 0.8332, 0.0556], ["Ga", 0.4999, 0.3338, 0.0557], ["Ga", 0.6665, 0.667, 0.0553], ["Ga", 0.8327, 0.0004, 0.0558], ["Ga", 0.6657, 0.1673, 0.056], ["Ga", 0.833, 0.5005, 0.0548], ["Ga", 0.9985, 0.8325, 0.0553], ["Ga", 0.9994, 0.3339, 0.0554], ["N", 0.0, 0.5, 0.0695], ["N", 0.1667, 0.8333, 0.0695], ["N", 0.0, 0.0, 0.0695], ["N", 0.1667, 0.3333, 0.0695], ["N", 0.3333, 0.6667, 0.0695], ["N", 0.3333, 0.1667, 0.0695], ["N", 0.5, 0.5, 0.0695], ["N", 0.6667, 0.8333, 0.0695], ["N", 0.5, 0.0, 0.0695], ["N", 0.6667, 0.3333, 0.0695], ["N", 0.8333, 0.6667, 0.0695], ["N", 0.8333, 0.1667, 0.0695], ["Ga", 0.0, 0.5, 0.1115], ["Ga", 0.1667, 0.8333, 0.1115], ["Ga", 0.0, 0.0, 0.1115], ["Ga", 0.1667, 0.3333, 0.1115], ["Ga", 0.3333, 0.6667, 0.1115], ["Ga", 0.3333, 0.1667, 0.1115], ["Ga", 0.5, 0.5, 0.1115], ["Ga", 0.6667, 0.8333, 0.1115], ["Ga", 0.5, 0.0, 0.1115], ["Ga", 0.6667, 0.3333, 0.1115], ["Ga", 0.8333, 0.6667, 0.1115], ["Ga", 0.8333, 0.1667, 0.1115], ["N", 0.1667, 0.6667, 0.1252], ["N", 0.3333, 1.0, 0.1252], ["N", 0.1667, 0.1667, 0.1252], ["N", 0.3333, 0.5, 0.1252], ["N", 0.5, 0.8333, 0.1252], ["N", 0.5, 0.3333, 0.1252], ["N", 0.6667, 0.6667, 0.1252], ["N", 0.8333, 1.0, 0.1252], ["N", 0.6667, 0.1667, 0.1252], ["N", 0.8333, 0.5, 0.1252], ["N", 0.0, 0.8333, 0.1252], ["N", 1.0, 0.3333, 0.1252], ["Ga", 0.1667, 0.6667, 0.1672], ["Ga", 0.3333, 1.0, 0.1672], ["Ga", 0.1667, 0.1667, 0.1672], ["Ga", 0.3333, 0.5, 0.1672], ["Ga", 0.5, 0.8333, 0.1672], ["Ga", 0.5, 0.3333, 0.1672], ["Ga", 0.6667, 0.6667, 0.1672], ["Ga", 0.8333, 1.0, 0.1672], ["Ga", 0.6667, 0.1667, 0.1672], ["Ga", 0.8333, 0.5, 0.1672], ["Ga", 0.0, 0.8333, 0.1672], ["Ga", 1.0, 0.3333, 0.1672], ["N", 0.0, 0.5, 0.181], ["N", 0.1667, 0.8333, 0.181], ["N", 0.0, 0.0, 0.181], ["N", 0.1667, 0.3333, 0.181], ["N", 0.3333, 0.6667, 0.181], ["N", 0.3333, 0.1667, 0.181], ["N", 0.5, 0.5, 0.181], ["N", 0.6667, 0.8333, 0.181], ["N", 0.5, 0.0, 0.181], ["N", 0.6667, 0.3333, 0.181], ["N", 0.8333, 0.6667, 0.181], ["N", 0.8333, 0.1667, 0.181], ["Ga", 0.0, 0.5, 0.223], ["Ga", 0.1667, 0.8333, 0.223], ["Ga", 0.0, 0.0, 0.223], ["Ga", 0.1667, 0.3333, 0.223], ["Ga", 0.3333, 0.6667, 0.223], ["Ga", 0.3333, 0.1667, 0.223], ["Ga", 0.5, 0.5, 0.223], ["Ga", 0.6667, 0.8333, 0.223], ["Ga", 0.5, 0.0, 0.223], ["Ga", 0.6667, 0.3333, 0.223], ["Ga", 0.8333, 0.6667, 0.223], ["Ga", 0.8333, 0.1667, 0.223], ["N", 0.1667, 0.6667, 0.2367], ["N", 0.3333, 1.0, 0.2367], ["N", 0.1667, 0.1667, 0.2367], ["N", 0.3333, 0.5, 0.2367], ["N", 0.5, 0.8333, 0.2367], ["N", 0.5, 0.3333, 0.2367], ["N", 0.6667, 0.6667, 0.2367], ["N", 0.8333, 1.0, 0.2367], ["N", 0.6667, 0.1667, 0.2367], ["N", 0.8333, 0.5, 0.2367], ["N", 0.0, 0.8333, 0.2367], ["N", 1.0, 0.3333, 0.2367], ["H", 0.3333, 1.0, 0.2586], ["H", 0.1667, 0.1667, 0.2586], ["H", 0.3333, 0.5, 0.2586], ["H", 0.5, 0.8333, 0.2586], ["H", 0.6667, 0.6667, 0.2586], ["H", 0.6667, 0.1667, 0.2586], ["H", 0.8333, 0.5, 0.2586], ["H", 0.0, 0.8333, 0.2586], ["H", 1.0, 0.3333, 0.2586], ["O", 0.6701, 0.0831, 0.6982], ["Ti", 0.4362, 0.1842, 0.7879], ["O", 0.8198, 0.5363, 0.7828], ["O", 0.2402, 0.736, 0.8561], ["O", 0.0139, 0.6676, 0.897], ["Ti", 0.6667, 0.4976, 0.9339], ["O", 0.9183, 0.3115, 0.8014], ["Ti", 0.9801, 0.492, 0.92], ["O", 0.84, 0.9912, 0.6845], ["O", 0.1711, 0.5677, 0.9098], ["Ti", 0.8423, 0.5179, 0.6569], ["O", 0.9763, 0.0869, 0.8026], ["O", 0.7959, 0.6675, 0.958], ["O", 0.7202, 0.7635, 0.8527], ["Ti", 0.1101, 0.1246, 0.7764], ["Ti", 0.8288, 0.8183, 0.6698], ["Ti", 0.3112, 0.6721, 0.7214], ["O", 0.4702, 0.6936, 0.8547], ["O", 0.2476, 0.2179, 0.8627], ["Ti", 0.3638, 0.8217, 0.7851], ["O", 0.1831, 0.3323, 0.9619], ["O", 0.2343, 0.9896, 0.7201], ["O", 0.9544, 0.8197, 0.6953], ["Ti", 0.3077, 0.9917, 0.9427], ["O", 0.9751, 0.1684, 0.8552], ["O", 0.2059, 0.8214, 0.6413], ["Lu", 0.3665, 0.438, 0.7641], ["Ti", 0.2852, 0.7493, 0.6632], ["Ti", 0.1608, 0.1756, 0.9397], ["O", 0.6442, 0.3398, 0.9591], ["Ti", 0.0515, 0.8495, 0.729], ["O", 0.25, 0.1178, 0.7948], ["O", 0.6786, 0.6747, 0.6851], ["O", 0.126, 0.1277, 0.6914], ["Lu", 0.7005, 0.1242, 0.8023], ["O", 0.5016, 0.4052, 0.7921], ["O", 0.872, 0.4901, 0.6925], ["O", 0.7131, 0.7863, 0.7386], ["O", 0.1673, 0.3336, 0.6446], ["O", 0.6807, 0.9269, 0.7884], ["O", 0.1738, 0.3205, 0.7889], ["O", 0.8926, 0.3593, 0.739], ["O", 0.9772, 0.2823, 0.6941], ["O", 0.9714, 0.4988, 0.639], ["O", 0.688, 0.8524, 0.643], ["O", 0.3942, 0.8432, 0.6939], ["Ti", 0.2853, 0.1772, 0.7117], ["Ti", 0.2931, 0.6359, 0.8339], ["Lu", 0.7836, 0.115, 0.8798], ["O", 0.4391, 0.0023, 0.796], ["O", 0.7356, 0.5203, 0.8406], ["O", 0.5288, 0.4782, 0.7325], ["Ti", 0.0682, 0.0855, 0.8723], ["O", 0.1651, 0.6086, 0.6877], ["Lu", 0.4746, 0.0374, 0.7221], ["O", 0.7828, 0.4483, 0.915], ["O", 0.1645, 0.8565, 0.9603], ["O", 0.3654, 0.1732, 0.6386], ["O", 0.6849, 0.8969, 0.9014], ["O", 0.8482, 0.6827, 0.6419], ["O", 0.3982, 0.5973, 0.6935], ["O", 0.6292, 0.1012, 0.9137], ["Ti", 0.3388, 0.474, 0.6618], ["Ti", 0.6028, 0.7239, 0.885], ["O", 0.4415, 0.7266, 0.8045], ["O", 0.0049, 0.0739, 0.9102], ["Ti", 0.6521, 0.3237, 0.8472], ["O", 0.3333, 0.879, 0.9137], ["O", 0.8815, 0.078, 0.7482], ["O", 0.4598, 0.1902, 0.6934], ["O", 0.1967, 0.6795, 0.7988], ["Lu", 0.836, 0.8689, 0.9358], ["O", 0.0125, 0.9104, 0.8631], ["Ti", 0.6859, 0.0104, 0.6618], ["O", 0.8334, 0.1519, 0.6425], ["Ti", 0.733, 0.25, 0.9354], ["O", 0.6717, 0.9803, 0.8402], ["O", 0.0068, 0.0255, 0.962], ["O", 0.4995, 0.2367, 0.869], ["Ti", 0.3722, 0.2577, 0.8914], ["O", 0.4604, 0.998, 0.9621], ["O", 0.0006, 0.932, 0.7595], ["Lu", 0.8674, 0.6991, 0.8691], ["O", 0.4285, 0.6411, 0.7452], ["O", 0.6587, 0.1172, 0.7535], ["O", 0.6651, 0.369, 0.6431], ["O", 0.2327, 0.2401, 0.7428], ["O", 0.335, 0.64, 0.6402], ["Ti", 0.003, 0.1408, 0.6689], ["O", 0.4589, 0.65, 0.913], ["Ti", 0.0068, 0.4474, 0.7069], ["Ti", 0.8038, 0.165, 0.7296], ["O", 0.6082, 0.2587, 0.8104], ["O", 0.3472, 0.6526, 0.9604], ["O", 0.2706, 0.3348, 0.9152], ["O", 0.7178, 0.7242, 0.7974], ["O", 0.7627, 0.2563, 0.8532], ["O", 0.2969, 0.1476, 0.9624], ["O", 0.2637, 0.0941, 0.9124], ["O", 0.8983, 0.3045, 0.9112], ["Ti", 0.2002, 0.7274, 0.8935], ["O", 0.9917, 0.0085, 0.6418], ["O", 0.3559, 0.8321, 0.7466], ["O", 0.5294, 0.4223, 0.908], ["O", 0.1749, 0.4562, 0.8358], ["O", 0.9791, 0.4941, 0.958], ["O", 0.7882, 0.1781, 0.9628], ["Ti", 0.6273, 0.8131, 0.8241], ["O", 0.041, 0.6972, 0.7422], ["O", 0.5322, 0.9851, 0.6419], ["O", 0.4767, 0.4739, 0.6401], ["O", 0.3606, 0.3446, 0.6845], ["O", 0.6721, 0.8603, 0.9605], ["O", 0.4906, 0.5004, 0.9597], ["Lu", 0.0013, 0.5274, 0.7718], ["Ti", 0.5659, 0.635, 0.718], ["Ti", 0.3525, 0.5082, 0.9392], ["O", 0.1535, 0.526, 0.7378], ["Ti", 0.0431, 0.2773, 0.8183], ["O", 0.4457, 0.1824, 0.7512], ["Ti", 0.8048, 0.8966, 0.7667], ["Ti", 0.4795, 0.299, 0.6623], ["O", 0.7373, 0.6844, 0.9047], ["Ti", 0.6892, 0.544, 0.801], ["Lu", 0.5164, 0.8687, 0.934]]}, "structure_after_r2scan": {"lattice_angstrom": [[9.567, 5.524, 0.0], [-9.567, 5.524, 0.0], [0.0, 0.0, 46.591]], "sites_fractional": [["Ga", 0.0029, 0.4996, 0.6004], ["Ga", 0.175, 0.8314, 0.6037], ["Ga", 0.0029, 0.0002, 0.6026], ["Ga", 0.1701, 0.3318, 0.604], ["Ga", 0.3371, 0.6624, 0.601], ["Ga", 0.3374, 0.1649, 0.6005], ["Ga", 0.5034, 0.4983, 0.6008], ["Ga", 0.6703, 0.8349, 0.6037], ["Ga", 0.5052, 0.9991, 0.6036], ["Ga", 0.6698, 0.336, 0.6021], ["Ga", 0.8395, 0.6714, 0.6019], ["Ga", 0.8374, 0.1654, 0.6027], ["N", 0.1708, 0.6646, 0.588], ["N", 0.339, 0.998, 0.5887], ["N", 0.1703, 0.1669, 0.589], ["N", 0.335, 0.4953, 0.5881], ["N", 0.503, 0.8317, 0.5887], ["N", 0.5045, 0.3334, 0.5875], ["N", 0.6701, 0.6681, 0.5892], ["N", 0.836, 0.9994, 0.5881], ["N", 0.6713, 0.1695, 0.5896], ["N", 0.835, 0.5021, 0.588], ["N", 0.0091, 0.8356, 0.5893], ["N", 0.0041, 0.3317, 0.5891], ["Ga", 0.1674, 0.667, 0.5464], ["Ga", 0.3342, 0.999, 0.5468], ["Ga", 0.1668, 0.167, 0.5469], ["Ga", 0.3328, 0.4988, 0.5464], ["Ga", 0.5009, 0.8335, 0.5469], ["Ga", 0.5009, 0.3335, 0.546], ["Ga", 0.6673, 0.6676, 0.5469], ["Ga", 0.8334, 0.9997, 0.5467], ["Ga", 0.6672, 0.1669, 0.5471], ["Ga", 0.833, 0.5003, 0.5463], ["Ga", 0.0019, 0.8341, 0.547], ["Ga", 0.0007, 0.3326, 0.5469], ["N", 0.0, 0.5, 0.5327], ["N", 0.1667, 0.8333, 0.5327], ["N", 0.0, 0.0, 0.5327], ["N", 0.1667, 0.3333, 0.5327], ["N", 0.3333, 0.6667, 0.5327], ["N", 0.3333, 0.1667, 0.5327], ["N", 0.5, 0.5, 0.5327], ["N", 0.6667, 0.8333, 0.5327], ["N", 0.5, 0.0, 0.5327], ["N", 0.6667, 0.3333, 0.5327], ["N", 0.8333, 0.6667, 0.5327], ["N", 0.8333, 0.1667, 0.5327], ["Ga", 0.0, 0.5, 0.4907], ["Ga", 0.1667, 0.8333, 0.4907], ["Ga", 0.0, 0.0, 0.4907], ["Ga", 0.1667, 0.3333, 0.4907], ["Ga", 0.3333, 0.6667, 0.4907], ["Ga", 0.3333, 0.1667, 0.4907], ["Ga", 0.5, 0.5, 0.4907], ["Ga", 0.6667, 0.8333, 0.4907], ["Ga", 0.5, 0.0, 0.4907], ["Ga", 0.6667, 0.3333, 0.4907], ["Ga", 0.8333, 0.6667, 0.4907], ["Ga", 0.8333, 0.1667, 0.4907], ["N", 0.1667, 0.6667, 0.477], ["N", 0.3333, 1.0, 0.477], ["N", 0.1667, 0.1667, 0.477], ["N", 0.3333, 0.5, 0.477], ["N", 0.5, 0.8333, 0.477], ["N", 0.5, 0.3333, 0.477], ["N", 0.6667, 0.6667, 0.477], ["N", 0.8333, 1.0, 0.477], ["N", 0.6667, 0.1667, 0.477], ["N", 0.8333, 0.5, 0.477], ["N", 0.0, 0.8333, 0.477], ["N", 1.0, 0.3333, 0.477], ["Ga", 0.1667, 0.6667, 0.435], ["Ga", 0.3333, 1.0, 0.435], ["Ga", 0.1667, 0.1667, 0.435], ["Ga", 0.3333, 0.5, 0.435], ["Ga", 0.5, 0.8333, 0.435], ["Ga", 0.5, 0.3333, 0.435], ["Ga", 0.6667, 0.6667, 0.435], ["Ga", 0.8333, 1.0, 0.435], ["Ga", 0.6667, 0.1667, 0.435], ["Ga", 0.8333, 0.5, 0.435], ["Ga", 0.0, 0.8333, 0.435], ["Ga", 1.0, 0.3333, 0.435], ["N", 0.0, 0.5, 0.4212], ["N", 0.1667, 0.8333, 0.4212], ["N", 0.0, 0.0, 0.4212], ["N", 0.1667, 0.3333, 0.4212], ["N", 0.3333, 0.6667, 0.4212], ["N", 0.3333, 0.1667, 0.4212], ["N", 0.5, 0.5, 0.4212], ["N", 0.6667, 0.8333, 0.4212], ["N", 0.5, 0.0, 0.4212], ["N", 0.6667, 0.3333, 0.4212], ["N", 0.8333, 0.6667, 0.4212], ["N", 0.8333, 0.1667, 0.4212], ["Ga", 0.0, 0.5, 0.3792], ["Ga", 0.1667, 0.8333, 0.3792], ["Ga", 0.0, 0.0, 0.3792], ["Ga", 0.1667, 0.3333, 0.3792], ["Ga", 0.3333, 0.6667, 0.3792], ["Ga", 0.3333, 0.1667, 0.3792], ["Ga", 0.5, 0.5, 0.3792], ["Ga", 0.6667, 0.8333, 0.3792], ["Ga", 0.5, 0.0, 0.3792], ["Ga", 0.6667, 0.3333, 0.3792], ["Ga", 0.8333, 0.6667, 0.3792], ["Ga", 0.8333, 0.1667, 0.3792], ["N", 0.1667, 0.6667, 0.3655], ["N", 0.3333, 1.0, 0.3655], ["N", 0.1667, 0.1667, 0.3655], ["N", 0.3333, 0.5, 0.3655], ["N", 0.5, 0.8333, 0.3655], ["N", 0.5, 0.3333, 0.3655], ["N", 0.6667, 0.6667, 0.3655], ["N", 0.8333, 1.0, 0.3655], ["N", 0.6667, 0.1667, 0.3655], ["N", 0.8333, 0.5, 0.3655], ["N", 0.0, 0.8333, 0.3655], ["N", 1.0, 0.3333, 0.3655], ["H", 0.3333, 1.0, 0.3436], ["H", 0.1667, 0.1667, 0.3436], ["H", 0.3333, 0.5, 0.3436], ["H", 0.5, 0.8333, 0.3436], ["H", 0.6667, 0.6667, 0.3436], ["H", 0.6667, 0.1667, 0.3436], ["H", 0.8333, 0.5, 0.3436], ["H", 0.0, 0.8333, 0.3436], ["H", 1.0, 0.3333, 0.3436], ["Ga", 0.9968, 0.4989, 0.9986], ["Ga", 0.1624, 0.8338, 0.9999], ["Ga", 0.0005, 0.0044, 0.0015], ["Ga", 0.1652, 0.3331, 0.0008], ["Ga", 0.3333, 0.666, 0.9995], ["Ga", 0.329, 0.1666, 0.001], ["Ga", 0.4971, 0.5013, 0.9986], ["Ga", 0.6663, 0.8359, 0.0004], ["Ga", 0.4946, 0.0018, 0.0008], ["Ga", 0.6614, 0.3323, 0.9979], ["Ga", 0.8261, 0.6628, 0.9992], ["Ga", 0.8275, 0.1671, 0.001], ["N", 0.1647, 0.6667, 0.0123], ["N", 0.3277, 0.9993, 0.0145], ["N", 0.1657, 0.1685, 0.0152], ["N", 0.3319, 0.4999, 0.014], ["N", 0.4981, 0.8357, 0.0134], ["N", 0.4975, 0.3347, 0.0128], ["N", 0.6624, 0.6665, 0.0136], ["N", 0.8326, 0.0031, 0.0143], ["N", 0.6599, 0.1682, 0.0142], ["N", 0.8297, 0.4979, 0.0127], ["N", 0.9942, 0.8311, 0.013], ["N", 0.9981, 0.334, 0.0132], ["Ga", 0.1665, 0.6665, 0.055], ["Ga", 0.3327, 0.9999, 0.056], ["Ga", 0.1669, 0.1672, 0.0564], ["Ga", 0.3338, 0.5, 0.0556], ["Ga", 0.4998, 0.8337, 0.0554], ["Ga", 0.5002, 0.334, 0.0551], ["Ga", 0.6659, 0.6663, 0.0554], ["Ga", 0.8332, 0.0005, 0.0559], ["Ga", 0.6654, 0.1673, 0.0557], ["Ga", 0.8326, 0.4994, 0.0549], ["Ga", 0.999, 0.8326, 0.0553], ["Ga", 0.0001, 0.3337, 0.0554], ["N", 0.0, 0.5, 0.0695], ["N", 0.1667, 0.8333, 0.0695], ["N", 0.0, 0.0, 0.0695], ["N", 0.1667, 0.3333, 0.0695], ["N", 0.3333, 0.6667, 0.0695], ["N", 0.3333, 0.1667, 0.0695], ["N", 0.5, 0.5, 0.0695], ["N", 0.6667, 0.8333, 0.0695], ["N", 0.5, 0.0, 0.0695], ["N", 0.6667, 0.3333, 0.0695], ["N", 0.8333, 0.6667, 0.0695], ["N", 0.8333, 0.1667, 0.0695], ["Ga", 0.0, 0.5, 0.1115], ["Ga", 0.1667, 0.8333, 0.1115], ["Ga", 0.0, 0.0, 0.1115], ["Ga", 0.1667, 0.3333, 0.1115], ["Ga", 0.3333, 0.6667, 0.1115], ["Ga", 0.3333, 0.1667, 0.1115], ["Ga", 0.5, 0.5, 0.1115], ["Ga", 0.6667, 0.8333, 0.1115], ["Ga", 0.5, 0.0, 0.1115], ["Ga", 0.6667, 0.3333, 0.1115], ["Ga", 0.8333, 0.6667, 0.1115], ["Ga", 0.8333, 0.1667, 0.1115], ["N", 0.1667, 0.6667, 0.1252], ["N", 0.3333, 1.0, 0.1252], ["N", 0.1667, 0.1667, 0.1252], ["N", 0.3333, 0.5, 0.1252], ["N", 0.5, 0.8333, 0.1252], ["N", 0.5, 0.3333, 0.1252], ["N", 0.6667, 0.6667, 0.1252], ["N", 0.8333, 1.0, 0.1252], ["N", 0.6667, 0.1667, 0.1252], ["N", 0.8333, 0.5, 0.1252], ["N", 0.0, 0.8333, 0.1252], ["N", 1.0, 0.3333, 0.1252], ["Ga", 0.1667, 0.6667, 0.1672], ["Ga", 0.3333, 1.0, 0.1672], ["Ga", 0.1667, 0.1667, 0.1672], ["Ga", 0.3333, 0.5, 0.1672], ["Ga", 0.5, 0.8333, 0.1672], ["Ga", 0.5, 0.3333, 0.1672], ["Ga", 0.6667, 0.6667, 0.1672], ["Ga", 0.8333, 1.0, 0.1672], ["Ga", 0.6667, 0.1667, 0.1672], ["Ga", 0.8333, 0.5, 0.1672], ["Ga", 0.0, 0.8333, 0.1672], ["Ga", 1.0, 0.3333, 0.1672], ["N", 0.0, 0.5, 0.181], ["N", 0.1667, 0.8333, 0.181], ["N", 0.0, 0.0, 0.181], ["N", 0.1667, 0.3333, 0.181], ["N", 0.3333, 0.6667, 0.181], ["N", 0.3333, 0.1667, 0.181], ["N", 0.5, 0.5, 0.181], ["N", 0.6667, 0.8333, 0.181], ["N", 0.5, 0.0, 0.181], ["N", 0.6667, 0.3333, 0.181], ["N", 0.8333, 0.6667, 0.181], ["N", 0.8333, 0.1667, 0.181], ["Ga", 0.0, 0.5, 0.223], ["Ga", 0.1667, 0.8333, 0.223], ["Ga", 0.0, 0.0, 0.223], ["Ga", 0.1667, 0.3333, 0.223], ["Ga", 0.3333, 0.6667, 0.223], ["Ga", 0.3333, 0.1667, 0.223], ["Ga", 0.5, 0.5, 0.223], ["Ga", 0.6667, 0.8333, 0.223], ["Ga", 0.5, 0.0, 0.223], ["Ga", 0.6667, 0.3333, 0.223], ["Ga", 0.8333, 0.6667, 0.223], ["Ga", 0.8333, 0.1667, 0.223], ["N", 0.1667, 0.6667, 0.2367], ["N", 0.3333, 1.0, 0.2367], ["N", 0.1667, 0.1667, 0.2367], ["N", 0.3333, 0.5, 0.2367], ["N", 0.5, 0.8333, 0.2367], ["N", 0.5, 0.3333, 0.2367], ["N", 0.6667, 0.6667, 0.2367], ["N", 0.8333, 1.0, 0.2367], ["N", 0.6667, 0.1667, 0.2367], ["N", 0.8333, 0.5, 0.2367], ["N", 0.0, 0.8333, 0.2367], ["N", 1.0, 0.3333, 0.2367], ["H", 0.3333, 1.0, 0.2586], ["H", 0.1667, 0.1667, 0.2586], ["H", 0.3333, 0.5, 0.2586], ["H", 0.5, 0.8333, 0.2586], ["H", 0.6667, 0.6667, 0.2586], ["H", 0.6667, 0.1667, 0.2586], ["H", 0.8333, 0.5, 0.2586], ["H", 0.0, 0.8333, 0.2586], ["H", 1.0, 0.3333, 0.2586], ["O", 0.6813, 0.0832, 0.6991], ["Ti", 0.4608, 0.1598, 0.7919], ["O", 0.8454, 0.5144, 0.7874], ["O", 0.2835, 0.7091, 0.8591], ["O", 0.0471, 0.6438, 0.896], ["Ti", 0.6921, 0.5055, 0.933], ["O", 0.94, 0.2804, 0.803], ["Ti", 0.9938, 0.4758, 0.9215], ["O", 0.8492, 0.9901, 0.6844], ["O", 0.1846, 0.5325, 0.9147], ["Ti", 0.8507, 0.5169, 0.6574], ["O", 0.0034, 0.0645, 0.7996], ["O", 0.8004, 0.6547, 0.9596], ["O", 0.7487, 0.7472, 0.8575], ["Ti", 0.1547, 0.1101, 0.7776], ["Ti", 0.8412, 0.8196, 0.6699], ["Ti", 0.3281, 0.6605, 0.7221], ["O", 0.4956, 0.6412, 0.8542], ["O", 0.2891, 0.2221, 0.862], ["Ti", 0.3896, 0.8037, 0.7867], ["O", 0.1877, 0.3286, 0.9614], ["O", 0.2484, 0.974, 0.7182], ["O", 0.9663, 0.8126, 0.6947], ["Ti", 0.3124, 0.9827, 0.9407], ["O", 0.0095, 0.1426, 0.8545], ["O", 0.2173, 0.8185, 0.6416], ["Lu", 0.4024, 0.4221, 0.7645], ["Ti", 0.2936, 0.7433, 0.664], ["Ti", 0.1707, 0.1737, 0.94], ["O", 0.6522, 0.3389, 0.9574], ["Ti", 0.0665, 0.8346, 0.7276], ["O", 0.2731, 0.0821, 0.7989], ["O", 0.6897, 0.68, 0.6854], ["O", 0.129, 0.1199, 0.6913], ["Lu", 0.7185, 0.0971, 0.8085], ["O", 0.5172, 0.3662, 0.7933], ["O", 0.8823, 0.4879, 0.6929], ["O", 0.7393, 0.7794, 0.7414], ["O", 0.1765, 0.3302, 0.6447], ["O", 0.7256, 0.9095, 0.7924], ["O", 0.2108, 0.298, 0.7901], ["O", 0.9049, 0.3541, 0.7398], ["O", 0.9914, 0.2844, 0.6928], ["O", 0.9799, 0.4998, 0.6392], ["O", 0.6933, 0.8528, 0.643], ["O", 0.4103, 0.8332, 0.6941], ["Ti", 0.2891, 0.16, 0.709], ["Ti", 0.3249, 0.6086, 0.8344], ["Lu", 0.8165, 0.079, 0.8822], ["O", 0.4719, 0.9806, 0.8007], ["O", 0.7637, 0.493, 0.8461], ["O", 0.5637, 0.478, 0.7326], ["Ti", 0.1096, 0.0737, 0.8751], ["O", 0.1767, 0.6038, 0.6885], ["Lu", 0.4831, 0.0229, 0.7226], ["O", 0.7956, 0.4387, 0.9142], ["O", 0.1698, 0.8555, 0.9598], ["O", 0.3727, 0.1701, 0.639], ["O", 0.7012, 0.8637, 0.9037], ["O", 0.854, 0.6803, 0.642], ["O", 0.4125, 0.5896, 0.6943], ["O", 0.6498, 0.0774, 0.9129], ["Ti", 0.3485, 0.4694, 0.6626], ["Ti", 0.6142, 0.6733, 0.8874], ["O", 0.4716, 0.7136, 0.8059], ["O", 0.0094, 0.0643, 0.9091], ["Ti", 0.6813, 0.3001, 0.8547], ["O", 0.3395, 0.8626, 0.9143], ["O", 0.9047, 0.0778, 0.7446], ["O", 0.468, 0.1822, 0.6937], ["O", 0.2225, 0.6614, 0.8001], ["Lu", 0.8484, 0.8632, 0.9362], ["O", 0.0549, 0.9015, 0.8654], ["Ti", 0.693, 0.0089, 0.6619], ["O", 0.842, 0.1506, 0.6426], ["Ti", 0.7375, 0.2347, 0.9336], ["O", 0.6944, 0.9515, 0.8439], ["O", 0.0169, 0.0264, 0.9622], ["O", 0.5403, 0.2403, 0.8809], ["Ti", 0.397, 0.2719, 0.8922], ["O", 0.4663, 0.9988, 0.9609], ["O", 0.0309, 0.9278, 0.7575], ["Lu", 0.9012, 0.6876, 0.8704], ["O", 0.4439, 0.6244, 0.7464], ["O", 0.6758, 0.0971, 0.7564], ["O", 0.6736, 0.3679, 0.6432], ["O", 0.2664, 0.224, 0.7432], ["O", 0.3432, 0.6363, 0.6407], ["Ti", 0.009, 0.1405, 0.6686], ["O", 0.4567, 0.6555, 0.911], ["Ti", 0.0174, 0.4447, 0.7073], ["Ti", 0.8099, 0.1612, 0.7308], ["O", 0.6273, 0.2401, 0.8177], ["O", 0.3595, 0.6559, 0.9608], ["O", 0.2889, 0.3336, 0.9155], ["O", 0.7037, 0.6594, 0.8053], ["O", 0.7863, 0.2231, 0.8567], ["O", 0.3047, 0.1447, 0.9613], ["O", 0.2657, 0.0928, 0.9105], ["O", 0.9094, 0.2894, 0.9132], ["Ti", 0.2321, 0.6959, 0.8956], ["O", 0.9967, 0.0047, 0.6417], ["O", 0.377, 0.8198, 0.748], ["O", 0.5569, 0.4765, 0.9025], ["O", 0.198, 0.4315, 0.8355], ["O", 0.9893, 0.4936, 0.959], ["O", 0.7888, 0.1734, 0.9633], ["Ti", 0.6546, 0.7819, 0.8263], ["O", 0.0557, 0.6825, 0.742], ["O", 0.5446, 0.9928, 0.6419], ["O", 0.4857, 0.4716, 0.6406], ["O", 0.3686, 0.3363, 0.6846], ["O", 0.6838, 0.8554, 0.9614], ["O", 0.495, 0.5003, 0.9582], ["Lu", 0.0265, 0.519, 0.7728], ["Ti", 0.5923, 0.6363, 0.7204], ["Ti", 0.3564, 0.5128, 0.9377], ["O", 0.1684, 0.5143, 0.7376], ["Ti", 0.069, 0.2507, 0.8184], ["O", 0.4671, 0.1522, 0.7556], ["Ti", 0.8497, 0.9196, 0.7647], ["Ti", 0.489, 0.294, 0.6627], ["O", 0.7876, 0.6822, 0.9075], ["Ti", 0.7022, 0.4961, 0.8064], ["Lu", 0.5357, 0.8646, 0.9327]]}, "definitions": "The barrier for holes is the channel's valence edge less the insulator's, and that for electrons is the insulator's conduction edge less the channel's. By our own rule, the glass's valence edge passes over one filled level for every 20 anions, which in oxides usually puts it 0.2 to 0.7 eV under the highest, and with nitrogen can put it further. Its conduction edge passes over up to as many empty levels that are spread over fewer than ten atoms.", "run_times": ["r²SCAN and HSE06 on the channel's crystal (4 atoms): 11 s on 16 vCPUs (Intel Xeon).", "melt, quench and vibrations of the glass with PET-MAD, 6 runs (116 atoms): 1,855 to 2,951 s each on 4 vCPUs (AMD EPYC).", "r²SCAN relaxation of the glass in the DFT code, 6 runs (116 atoms): 301 to 1,488 s each on 16 vCPUs (Intel Xeon).", "levels of the glass in the DFT code, once with HSE06 and twice with dielectric-dependent PBE0, 6 runs (116 atoms): 698 to 1,049 s each on 16 vCPUs (Intel Xeon).", "melt and quench of the insulator on the channel with PET-MAD, 10 runs (293 atoms): 819 to 1,983 s each on 16 vCPUs (AMD EPYC, Intel Xeon).", "r²SCAN relaxation of the stack in the DFT code, 10 runs (383 atoms): 527 to 1,035 s each on 16 vCPUs (Intel Xeon)."]}